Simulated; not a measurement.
{"formula": "Cu3GaAl2Se6", "space_group": "C2", "property": "point defect", "of": {"defect": "interstitial H"}, "method": {"name": "r²SCAN supercell at one k-point, searched from several starting structures in PBEsol, corrected for its size, and set against HSE06's band edges", "program": "VASP 6.6.1, with our DFT code for the band edges and the permittivity, and pydefect 0.10.1 for the correction", "known_error": "Hydrogen's levels were 0.07 eV from measured ones on average in eight semiconductors; formation energies were 0.5 eV off for Schottky and Frenkel pairs, nearly all in halides, and a like calculation of neutral oxygen vacancies was 0.8 eV off."}, "notes": ["Charges from +1 to −1 were calculated, in a supercell of 72 atoms whose images lie 11.1 Å apart. There, at one mean-value k-point, away from Γ, VASP relaxed twelve defect structures with PBEsol, and then, with r²SCAN, the best at each charge that the defect held. A relaxation stops, often at its first step in the second functional, once it is predicted to gain under 4 meV more in the first or 8 meV in the second, and that gain is counted. One that runs out of steps may have up to 50 meV left. The size correction (after Kumagai and Oba) uses a static permittivity of 9.6 to 10.1 by axis.", "H₂ is taken as no richer than at 1000 K and 1 bar, and all else is at 0 K.", "Only its likeliest places were calculated, so a lower one may have been missed. Only the nearest neighbours are listed, so longer bonds may be left out.", "The remaining notes are on the crystal's structure and ground state.", "r²SCAN puts Cu's and Ag's filled d levels too high, so such a compound's gap is typically 0.6 to 1.1 eV too narrow, and can close."], "values": {"host_band_gap_eV": 1.91, "stable_charges": [1, -1], "transition_levels": [{"charges": "+1/-1", "above_valence_band_eV": 0.99, "below_conduction_band_eV": 0.93}], "formation_energy_with_fermi_level_at_valence_band_top_eV": {"+1": 1.09, "-1": 3.06}, "formation_energy_with_fermi_level_in_mid_gap_eV": 2.04, "growth_for_these_energies": {"favours_the_defect": "most", "chemical_potentials_from_elements_at_0_K_eV": {"H": -0.71}, "in_equilibrium_with": ["H₂ gas at 1000 K and 1 bar"]}}, "structure": {"cell": {"a": 7.919, "b": 11.061, "c": 12.521, "beta": 108.43}, "sites": [["Cu", "2a", 0, 0, 0], ["Cu", "2b", 0, 0.2517, 0.5], ["Cu", "4c", 0.1665, 0.5008, 0.3336], ["Cu", "4c", 0.1666, 0.75, 0.8328], ["Ga", "4c", 0.1668, 0.2505, 0.8337], ["Al", "2a", 0, 0.5005, 0], ["Al", "2b", 0, 0.7507, 0.5], ["Al", "4c", 0.1669, 1.0006, 0.3334], ["Se", "4c", 0.0822, 0.6245, 0.1665], ["Se", "4c", 0.0814, 0.8758, 0.6656], ["Se", "4c", 0.0834, 0.3765, 0.6662], ["Se", "4c", 0.0845, 0.1244, 0.1669], ["Se", "4c", 0.25, 0.3762, 0.0013], ["Se", "4c", 0.2495, 0.626, 0.5011]], "relaxed_in": "r²SCAN", "starting_structure": "a guess, made by putting other elements into another crystal's structure, and relaxing or resizing it with learned potentials"}, "ground_state": {"method": "r²SCAN", "program": "our DFT code", "energy_above_hull_meV_per_atom": 1, "magnetic_order": "none"}, "notes_on_the_results": {"notes": ["Aligned by the mean electrostatic potential, HSE06's valence-band top lies 0.66 eV below r²SCAN's, and its conduction-band bottom 0.14 eV above r²SCAN's, whose gap is 1.12 eV with the supercell's settings. Unless it is said below, a deep level stays put while those edges move, so its depth changes by that edge's shift.", "The level (+1/−1) takes more than one electron at once (negative U), and there the charge 0 lies 0.31 eV higher with its hole self-trapped (and its self-interaction taken out).", "At a charge of +1, it has 1 Se at 1.57 Å and 1 Cu at 1.78 Å. At a charge of −1, it has 1 Ga at 1.76 Å and 1 Al at 1.77 Å.", "The following capture's numbers are only for information, and aren't settled, since one of its two states is never stable. At a charge of 0 the defect can capture an electron from the conduction-band bottom, which frees 1.24 eV. The atoms then move, by 9.5 amu^½ Å in mass-weighted distance, and give 0.48 eV to phonons, so the emission peaks at 0.76 eV. Of that relaxation, 0.06 eV is the correction for the cell's size, mostly for the ions' polarisation beyond it. The motion and its forces are only those within the cell. By the forces that set off that motion, the phonons' mean energy is 74 meV, and so the Huang–Rhys factor is 6.5. That makes the band 0.44 eV wide at half its height in the cold, and 0.47 eV at 300 K. The two states' parabolas cross 0.30 eV up, which is the classical barrier to capture without light. Any error in HSE06's gap passes into these energies. This capture is at the level (0/−1), 0.68 eV above the valence-band top and 1.24 eV below the conduction-band bottom. That isn't among the levels above, since the state at a charge of 0 misses being stable by 0.31 eV where it comes nearest. In that state the hole traps itself. 52% of its orbital is on one Cu, with 8% on one H and 8% on one Se nearby. The Cu's 4 bonds to Se, of 2.40 to 2.45 Å, change by between −0.01 and +0.39 Å. The Cu moves 0.56 Å relative to those neighbours.", "With the Fermi level at the valence-band top, the formation energy is 2.38 eV at a charge of 0. By these runs that charge is never stable."]}, "run_times": {"this_property": ["Our DFT code, r²SCAN single point (24 atoms, 24 k-points): 23 s on 4 vCPUs (AMD EPYC).", "Our DFT code, HSE06 single point with band energies (24 atoms, 45 k-points, bands at 1 k-point): 8.0 min on 32 vCPUs (AMD EPYC).", "Our DFT code, r²SCAN single point with band energies (24 atoms, 45 k-points, bands at 4 k-points): 18 s on 16 vCPUs (AMD EPYC).", "Our DFT code, r²SCAN DFPT Γ-point phonons, permittivity and Born charges with their ground state (24 atoms, 45 k-points, 192-point k-mesh for the density and further k-points of its own for the field's response): 12 min on 16 vCPUs (AMD EPYC).", "pydefect, finite-size charge corrections, 15 runs: 2 to 4 s each on 4 vCPUs, summing to 46 s.", "Its runs, timed or not, include those on the perfect crystal, and any on an element, but not those behind its hull of competing phases."]}}